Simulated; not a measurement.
{"material": "amorphous SiO₂/largely crystalline HfO₂ with an oxide layer of 75% P and 25% Pr", "family": "dipole layers between amorphous silica and largely crystalline hafnia", "design": {"dopant": "P", "codopant": "Pr", "share": 25}, "added_cations_1e14_per_cm2": {"P": 5.44, "Pr": 1.81}, "method": "Learned potentials made this structure. NEP89 quenched the two films, and PET-MAD relaxed them, and then, with every mass set to 25 u, melted the middle of the stack at 5000 K, held it at 3200 K for 4.5 ps, cooled it to 1400 K in 9 ps and then to 100 K, and relaxed it. r²SCAN in our DFT code at 500 eV (PAW, Γ point, dipole correction) then relaxed it for up to 12 steps, towards 0.12 eV/Å. Atoms tagged 0 stayed where the potentials put them, and those tagged 2 moved as one body. The undoped stacks' and crystalline oxides' values were calculated beforehand in our DFT code, with the same PAW files. A threshold shift is the vacuum step of a blank, which is the same stack with a layer of HfO₂, less this stack's. The learned potential is poor for open 4f shells, so it melted La in place of Pr, and only the DFT relaxation tells the two apart. There Pr is trivalent, with its 4f electrons held in the core, so their levels are left out of the gap. In trials with P alone, no chain of bonds joined the silica to the hafnia in 3 of 16 cells. The shift of such a cell is that of two separate faces with the oxide between them, and not of a bonded gate stack.", "check_against_measurements": "This method missed its check: for six elements, differences between mean shifts were 0.32 V off, where 0.25 was allowed and predicting no change gives 0.44. That supports a large change's direction, and not its size. The other quantities are unchecked. No measured shift was compared for P. No measured shift was compared for Pr.", "limits": "There is no silicon channel, gate metal or fixed charge, and the layer was put at the interface by hand. The potentials have no explicit long-range electrostatics. PET-MAD's energies favour large dipoles more than r²SCAN's do, so it probably exaggerates differences between layers. The slab's free faces can set its gap. The melt's height is fixed by an assumed volume for each oxide, which the added thickness mostly repeats.", "note": "This is one small glass. Its step scatters from glass to glass by 0.6 to 1.2 V, depending on the layer, so only the mean of many is a prediction. A state's shares are as our DFT code divides it among the atoms, and another division would give other shares.", "caution": "Some of these results are doubtful; see the notes after them.", "zero_of_the_shifts": "The blank only adds HfO₂ to HfO₂, which should shift nothing, yet its vacuum step lies 0.26 ± 0.05 V from that of the stack with no layer, for an unknown cause. So the zero of these shifts is unsure by about that much, and those from the blank were mostly more negative than the measured ones.", "threshold_shift_of_all_cells_V": {"mean": -0.481, "standard_error": 0.098, "cells": 127, "mean_from_the_stack_with_no_layer": -0.208}, "r2SCAN": {"vacuum_step_hafnia_less_silica_eV": -1.877, "slab_gap_eV": 3.046, "highest_filled_state_shares": {"Si": 0.0, "O": 0.96, "Hf": 0.01, "P": 0.02, "Pr": 0.01}, "lowest_empty_state_shares": {"Si": 0.0, "O": 0.39, "Hf": 0.61, "P": 0.0, "Pr": 0.0}, "threshold_shift_V": 0.349, "largest_force_left_eV_per_angstrom": 0.103, "dopants": {"P": {"effective_coordination_number": 3.92, "oxygen_bond_angstrom": 1.539, "share_of_its_oxygens_on_Si": 0.12, "share_of_its_oxygens_on_Hf": 0.54}, "Pr": {"effective_coordination_number": 5.3, "oxygen_bond_angstrom": 2.392, "share_of_its_oxygens_on_Si": 0.17, "share_of_its_oxygens_on_Hf": 0.17}}, "Si_O_Si_bridges": 47, "oxygens_on_one_Si": 3, "O_O_bonds": 0}, "structure_from_the_learned_potentials": {"cell_angstrom": [10.5, 10.5, 30.0], "elements": "Si O O O O O O O O O Si O Si O O Si Si Si O O O O Si O O O O O Si O O Si O O O Si Si O O O O O O O O Si O Si O O Si Si Si O Si Si Si Si O O Si O O Si O O O Si O O Si O O O Hf Hf Hf O O Hf Hf O O O O Hf O O O Hf O O Hf O O O Hf O O Hf Hf Hf O Hf O O O O Hf O Hf O O O Hf Hf O O O O Hf O Hf O Hf O O O O Hf O O O O O O O Hf O O O O Hf Hf P O O O O P O Pr O P O O Pr P O O P O O O O O O O P O", "tags": "10111111100010110000100100100100111111000100100010111111100011001100011121121111111122221112121212122121122122222111212221212212122211211121122211111111111111111111111111", "positions_angstrom": [[6.787, 4.249, 11.572], [1.604, 3.578, 8.586], [9.014, 1.71, 9.44], [10.25, 3.687, 10.537], [7.686, 5.517, 11.96], [8.126, 9.829, 9.953], [6.903, 0.041, 12.331], [5.888, 4.613, 10.244], [5.561, 9.376, 10.448], [5.848, 6.997, 8.949], [1.526, 3.075, 7.053], [8.261, 9.441, 5.322], [9.236, 2.462, 10.835], [1.726, 1.472, 6.988], [9.858, 6.896, 11.905], [0.592, 7.873, 11.613], [8.939, 3.014, 5.968], [4.393, 4.19, 6.995], [9.164, 0.213, 7.445], [5.529, 4.785, 5.937], [4.056, 1.084, 10.336], [5.599, 0.946, 6.15], [9.341, 0.075, 5.827], [0.309, 9.357, 12.217], [7.541, 5.536, 7.506], [2.897, 3.779, 6.389], [3.372, 2.989, 12.651], [0.413, 10.182, 5.565], [8.28, 0.438, 8.765], [1.98, 7.279, 12.242], [4.138, 5.215, 8.228], [7.196, 8.347, 5.954], [1.918, 4.993, 10.925], [7.475, 8.078, 11.744], [0.795, 0.111, 10.007], [0.641, 0.338, 11.607], [1.513, 9.294, 9.394], [5.825, 3.964, 12.847], [1.435, 9.415, 7.805], [3.192, 10.084, 5.917], [8.231, 4.339, 5.265], [9.965, 1.418, 11.878], [5.116, 2.912, 7.691], [6.744, 0.899, 8.48], [8.395, 6.726, 9.689], [7.1, 5.345, 5.947], [7.702, 2.66, 6.992], [7.386, 6.855, 8.45], [3.012, 9.191, 9.985], [7.171, 6.848, 5.266], [1.345, 3.666, 10.188], [4.95, 5.769, 9.533], [3.266, 1.646, 11.693], [7.796, 2.999, 11.364], [4.324, 10.113, 9.742], [8.367, 6.808, 11.315], [7.016, 9.475, 11.107], [1.708, 10.411, 6.549], [7.702, 8.119, 7.483], [9.097, 1.572, 5.176], [4.316, 4.008, 13.404], [3.598, 5.445, 13.114], [4.488, 10.1, 8.146], [6.295, 1.896, 7.289], [0.754, 7.994, 9.989], [2.104, 0.59, 12.34], [5.653, 8.899, 5.972], [4.717, 10.113, 6.537], [10.487, 3.394, 6.479], [2.043, 2.376, 10.776], [2.867, 6.0, 11.749], [4.019, 6.403, 10.682], [4.675, 5.902, 24.824], [1.172, 5.971, 21.165], [2.699, 4.937, 17.145], [6.114, 9.405, 23.297], [10.345, 2.184, 19.436], [5.251, 8.765, 17.44], [3.79, 1.293, 15.499], [7.764, 0.633, 20.666], [2.384, 7.833, 20.68], [4.581, 0.964, 12.707], [6.358, 2.336, 21.136], [6.214, 5.422, 21.123], [2.234, 5.904, 24.772], [0.864, 2.404, 23.292], [9.926, 9.404, 24.823], [4.999, 0.655, 23.006], [3.676, 9.477, 20.924], [5.45, 2.469, 19.23], [8.917, 9.431, 20.924], [10.248, 7.654, 23.009], [5.088, 9.562, 19.401], [5.0, 7.653, 23.01], [3.811, 6.09, 20.741], [10.25, 4.155, 23.008], [10.339, 9.421, 19.301], [2.234, 2.405, 24.765], [8.967, 7.76, 19.065], [8.78, 4.153, 24.401], [6.117, 2.404, 23.302], [8.038, 3.973, 20.732], [9.926, 5.904, 24.823], [7.77, 7.779, 20.673], [1.12, 9.396, 21.132], [4.999, 4.153, 23.009], [2.275, 0.652, 22.81], [8.706, 5.994, 20.842], [0.865, 5.905, 23.297], [2.234, 9.408, 24.77], [3.527, 4.152, 24.398], [7.484, 2.407, 24.779], [7.527, 4.15, 22.816], [6.474, 1.264, 14.396], [2.388, 4.244, 20.737], [10.217, 6.09, 19.395], [7.527, 0.659, 22.817], [3.738, 2.797, 20.468], [7.526, 7.654, 22.816], [4.674, 9.403, 24.821], [3.528, 0.652, 24.395], [9.012, 2.194, 21.063], [6.114, 5.903, 23.299], [9.932, 4.13, 19.876], [3.528, 7.652, 24.399], [7.484, 9.407, 24.77], [6.38, 9.409, 21.059], [2.277, 4.156, 22.811], [1.209, 0.658, 19.292], [8.779, 7.653, 24.4], [9.928, 2.403, 24.821], [10.248, 0.653, 23.005], [9.108, 0.655, 19.027], [9.756, 5.415, 17.525], [4.675, 2.401, 24.824], [4.041, 0.755, 19.127], [0.04, 9.464, 17.345], [2.66, 0.798, 20.634], [7.484, 5.905, 24.772], [1.265, 2.523, 21.065], [1.005, 7.667, 19.236], [2.277, 7.654, 22.815], [0.864, 9.404, 23.296], [8.78, 0.654, 24.4], [5.771, 0.298, 13.436], [0.489, 8.821, 14.953], [4.36, 3.749, 15.075], [1.85, 4.9, 18.868], [5.203, 9.547, 14.047], [4.325, 2.512, 16.123], [1.059, 4.59, 16.084], [7.94, 1.774, 16.11], [3.467, 8.161, 18.847], [0.018, 9.938, 15.863], [7.278, 3.376, 19.013], [4.972, 4.814, 18.996], [2.668, 9.902, 14.465], [10.141, 4.203, 16.656], [10.316, 2.913, 17.526], [1.007, 0.602, 15.663], [3.894, 8.05, 17.332], [3.397, 3.103, 17.242], [2.924, 8.71, 16.419], [9.068, 10.445, 15.621], [5.641, 2.402, 16.92], [6.478, 0.62, 19.076], [5.857, 7.246, 19.644], [9.119, 3.84, 15.611], [5.205, 5.887, 20.044], [3.911, 6.531, 16.985]]}, "structure_after_r2SCAN": {"cell_angstrom": [10.5, 10.5, 30.0], "elements": "Si O O O O O O O O O Si O Si O O Si Si Si O O O O Si O O O O O Si O O Si O O O Si Si O O O O O O O O Si O Si O O Si Si Si O Si Si Si Si O O Si O O Si O O O Si O O Si O O O Hf Hf Hf O O Hf Hf O O O O Hf O O O Hf O O Hf O O O Hf O O Hf Hf Hf O Hf O O O O Hf O Hf O O O Hf Hf O O O O Hf O Hf O Hf O O O O Hf O O O O O O O Hf O O O O Hf Hf P O O O O P O Pr O P O O Pr P O O P O O O O O O O P O", "tags": "10111111100010110000100100100100111111000100100010111111100011001100011121121111111122221112121212122121122122222111212221212212122211211121122211111111111111111111111111", "positions_angstrom": [[6.772, 4.252, 11.568], [1.604, 3.578, 8.586], [8.998, 1.711, 9.444], [10.246, 3.673, 10.54], [7.655, 5.521, 11.97], [8.134, 9.792, 9.908], [6.891, 0.063, 12.217], [5.876, 4.604, 10.239], [5.554, 9.318, 10.414], [5.848, 6.997, 8.949], [1.526, 3.075, 7.053], [8.261, 9.441, 5.322], [9.216, 2.465, 10.835], [1.726, 1.472, 6.988], [9.867, 6.823, 11.883], [0.565, 7.838, 11.582], [8.939, 3.014, 5.968], [4.393, 4.19, 6.995], [9.164, 0.213, 7.445], [5.529, 4.785, 5.937], [4.07, 1.066, 10.331], [5.599, 0.946, 6.15], [9.341, 0.075, 5.827], [0.172, 9.317, 12.114], [7.541, 5.536, 7.506], [2.897, 3.779, 6.389], [3.467, 2.832, 12.664], [0.413, 10.182, 5.565], [8.28, 0.438, 8.765], [1.978, 7.283, 12.218], [4.138, 5.215, 8.228], [7.196, 8.347, 5.954], [1.909, 4.987, 10.901], [7.5, 8.078, 11.736], [0.76, 0.103, 9.977], [0.559, 0.298, 11.575], [1.498, 9.282, 9.388], [5.813, 3.97, 12.85], [1.435, 9.415, 7.805], [3.192, 10.084, 5.917], [8.231, 4.339, 5.265], [9.917, 1.404, 11.88], [5.116, 2.912, 7.691], [6.744, 0.899, 8.48], [8.391, 6.704, 9.689], [7.1, 5.345, 5.947], [7.702, 2.66, 6.992], [7.386, 6.855, 8.45], [2.993, 9.195, 9.999], [7.171, 6.848, 5.266], [1.336, 3.65, 10.183], [4.949, 5.768, 9.529], [3.222, 1.554, 11.666], [7.779, 3.006, 11.362], [4.321, 10.088, 9.734], [8.365, 6.789, 11.314], [7.019, 9.441, 11.048], [1.708, 10.411, 6.549], [7.702, 8.119, 7.483], [9.097, 1.572, 5.176], [4.3, 3.957, 13.371], [3.529, 5.364, 13.099], [4.488, 10.1, 8.146], [6.295, 1.896, 7.289], [0.759, 7.96, 9.961], [2.027, 0.526, 12.299], [5.653, 8.899, 5.972], [4.717, 10.113, 6.537], [10.487, 3.394, 6.479], [2.041, 2.369, 10.784], [2.848, 5.986, 11.73], [4.024, 6.394, 10.695], [4.757, 5.659, 24.506], [1.252, 5.728, 20.846], [2.852, 4.676, 16.82], [6.196, 9.162, 22.979], [10.41, 1.938, 19.112], [5.331, 8.541, 17.152], [3.88, 1.128, 15.344], [7.837, 0.395, 20.343], [2.457, 7.594, 20.36], [4.449, 0.631, 12.703], [6.445, 2.105, 20.838], [6.306, 5.192, 20.818], [2.315, 5.661, 24.454], [0.946, 2.161, 22.974], [10.008, 9.16, 24.505], [5.081, 0.412, 22.688], [3.747, 9.237, 20.616], [5.502, 2.257, 18.96], [8.983, 9.186, 20.592], [10.33, 7.411, 22.691], [5.153, 9.342, 19.094], [5.082, 7.41, 22.692], [3.898, 5.854, 20.448], [10.331, 3.912, 22.69], [10.396, 9.174, 18.956], [2.315, 2.161, 24.447], [9.032, 7.504, 18.735], [8.862, 3.909, 24.083], [6.199, 2.16, 22.984], [8.137, 3.738, 20.425], [10.008, 5.66, 24.505], [7.846, 7.527, 20.341], [1.201, 9.158, 20.822], [5.081, 3.909, 22.691], [2.357, 0.408, 22.492], [8.803, 5.759, 20.53], [0.947, 5.662, 22.979], [2.316, 9.164, 24.452], [3.609, 3.908, 24.08], [7.566, 2.163, 24.461], [7.609, 3.906, 22.498], [6.444, 1.302, 14.236], [2.452, 4.001, 20.412], [10.305, 5.847, 19.065], [7.609, 0.416, 22.499], [3.81, 2.557, 20.215], [7.608, 7.41, 22.498], [4.756, 9.16, 24.503], [3.609, 0.409, 24.077], [9.1, 1.948, 20.745], [6.196, 5.659, 22.981], [10.031, 3.889, 19.557], [3.61, 7.409, 24.081], [7.566, 9.164, 24.452], [6.455, 9.17, 20.742], [2.359, 3.912, 22.493], [1.269, 0.405, 18.978], [8.861, 7.41, 24.082], [10.01, 2.159, 24.503], [10.33, 0.41, 22.687], [9.16, 0.428, 18.692], [9.895, 5.19, 17.184], [4.757, 2.158, 24.506], [4.102, 0.533, 18.84], [0.069, 9.221, 17.018], [2.713, 0.551, 20.323], [7.566, 5.662, 24.454], [1.332, 2.279, 20.742], [1.074, 7.433, 18.922], [2.359, 7.41, 22.497], [0.946, 9.161, 22.978], [8.862, 0.41, 24.082], [5.804, 0.212, 13.373], [0.638, 8.727, 14.628], [4.284, 3.667, 15.065], [1.966, 4.676, 18.536], [5.438, 9.432, 14.067], [4.395, 2.32, 16.009], [1.2, 4.284, 15.787], [8.053, 1.662, 15.886], [3.534, 7.927, 18.54], [0.167, 9.809, 15.574], [7.371, 3.147, 18.72], [5.058, 4.556, 18.719], [2.846, 9.756, 14.258], [10.255, 3.97, 16.32], [10.324, 2.67, 17.195], [1.228, 0.419, 15.532], [3.996, 7.789, 17.037], [3.502, 2.826, 17.192], [3.017, 8.384, 16.099], [9.265, 10.408, 15.294], [5.754, 2.248, 16.716], [6.534, 0.399, 18.779], [5.926, 6.998, 19.326], [9.236, 3.648, 15.259], [5.284, 5.647, 19.746], [4.069, 6.267, 16.736]]}, "notes_on_the_results": {"known_limit": "Where our DFT code holds a lanthanide's 4f shell in the core, it uses pslibrary's PAW files with an added f projector. That projector was set by agreement with VASP, so a repeat in VASP isn't wholly independent. "}, "run_times": ["melt and quench of 2 cells with the learned potential PET-MAD, 64 runs (170 atoms): 2,153 to 7,219 s each on 4 vCPUs (AMD EPYC, Intel Xeon).", "r²SCAN relaxation in our DFT code, 128 runs (170 atoms): 154 to 1,458 s each on 16 vCPUs (AMD EPYC, Intel Xeon).", "HSE06 single point in our DFT code, 4 runs (170 atoms): 589 to 889 s each on 16 vCPUs (AMD EPYC, Intel Xeon)."]}